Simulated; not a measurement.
{"material": "amorphous Hf₅₅Zr₃₂Si₁₃ oxide", "family": "amorphous high-κ oxides", "design": {"base": "Hf", "second": "Si", "second_percent": 13, "third": "Zr", "third_percent": 32, "fourth": null, "fourth_percent": 0, "nitrogen": 0}, "nominal_atomic_percent": {"Hf": 18.33, "O": 66.67, "Si": 4.33, "Zr": 10.67}, "method": "One cell of this glass, which learned potentials quenched from the melt and DFT then relaxed. One cell's values scatter about the glass's. Springs kept the hot anions from pairing. So fast a quench leaves more disorder than a real glass has, and the composition may really crystallise or unmix. VASP then calculated the cells in r²SCAN+rVV10 at one k-point, without spin. A cell counts as relaxed if no force is over 0.15 eV/Å. A learned potential proposes how the ions follow a strain or a field, and directions in which it slides are pinned. That can leave one cell's modulus a fifth too high. The moduli are Voigt's averages, an upper bound. Neighbours are counted within 1.32 times the cation's usual distance to its three nearest anions, and their means are over the cations. The mean bond length averages each kind of bond's median. The formation energy is from the elements' crystals and molecules, whose runs had their own cutoff and k-meshes, with no correction. The electrons' responses are plain r²SCAN's. The spectrum is of independent electrons on a finer mesh, with the empty bands raised by HSE06's shift. Tauc's line is fitted where α is 30,000 to 200,000 per cm, and no gap is given where it ends well below the cells' lowest transitions. The index is at 633 nm, from ε∞ in a finite field, with that spectrum's dispersion.", "check_against_measurements": {"summary": "Against measurements on dense films and bulk glasses of oxides and oxynitrides, this method's mean error, and its root-mean-square error in a change, were: density 1% low and 5% (45 cases); Young's modulus 18% low and 21% (29 cases); index 1% high and 3% (34 cases); dielectric constant κ 3% low and 37% (76 cases); Tauc gap 13% low and 23% (31 cases, and 1 with no value). Over amorphous materials of all sorts, they were 1% high and 2% for 50 bond lengths, and 1% high and 13% for 53 coordination numbers. No formation energy or thermal conductivity was compared.", "properties": {"density": {"bar": "met", "least_change_taken_as_resolved": "12%"}, "Young's modulus": {"bar": "missed, with an error in a change of 21% (23% among films), against a bar of 11% and 64% for predicting no change", "least_change_taken_as_resolved": "26%"}, "refractive index": {"bar": "missed, with an error in a change of 4.1% among films, against a bar of 3.5% and 19% for predicting no change", "least_change_taken_as_resolved": "7%"}, "dielectric constant κ": {"bar": "missed, with an error in a change of 37% (45% among films), against a bar of 15% and 90% for predicting no change", "least_change_taken_as_resolved": "57%"}, "Tauc gap": {"bar": "missed, with an error in a change of 23%, against a bar of 9% and 39% for predicting no change", "least_change_taken_as_resolved": "26%"}, "mean bond length": {"bar": "missed, with an error in a change of 2.7% among films, against a bar of 2% and 22% for predicting no change", "least_change_taken_as_resolved": "4%"}, "mean coordination number": {"bar": "missed, with an error in a change of 13% (15% among films), against a bar of 10% and 69% for predicting no change", "least_change_taken_as_resolved": "17%"}}}, "known_limit": "In the comparison with measurements, five of nine films with much La or Zr had a calculated κ of 1.6 to 1.8 times the measured one, though two of LaLuO₃ had a third too little. So a rise in κ that comes from adding either may not be real.", "atoms_in_the_cell": {"Hf": 18, "O": 66, "Si": 4, "Zr": 11}, "density_g_per_cm3": 7.238, "youngs_modulus_gpa": 113.366, "mean_coordination": 6.273, "mean_bond_length_angstrom": 2.074, "formation_energy_ev_per_atom": -3.577, "static_dielectric_constant": 17.174, "refractive_index": 2.052, "tauc_gap_ev": 5.43, "bulk_modulus_gpa": 123.218, "shear_modulus_gpa": 42.092, "electronic_dielectric_constant": 4.088, "hse06_gap_between_levels_at_gamma_ev": 5.445, "failures": [], "structure_from_the_learned_potential": {"cubic_cell_side_angstrom": 10.751, "positions_angstrom": {"Hf": [[6.783, 2.898, 2.125], [5.212, 6.643, 6.882], [1.358, 1.532, 5.691], [1.006, 9.129, 4.224], [3.55, 8.439, 9.143], [5.71, 10.055, 1.178], [4.665, 1.592, 5.374], [3.783, 1.481, 8.921], [6.96, 8.89, 9.184], [0.357, 4.629, 5.296], [6.754, 4.047, 8.047], [6.951, 0.892, 7.498], [1.559, 7.33, 6.677], [2.783, 0.481, 1.183], [2.105, 6.349, 3.051], [9.155, 8.182, 1.241], [1.274, 3.104, 0.145], [8.216, 3.084, 5.128]], "O": [[1.357, 8.324, 8.516], [3.893, 5.674, 3.327], [5.123, 8.791, 10.439], [9.05, 3.889, 6.739], [2.35, 9.329, 0.233], [8.532, 7.756, 8.835], [2.392, 2.335, 1.823], [8.724, 1.229, 6.259], [2.672, 8.663, 5.371], [1.647, 1.15, 10.224], [3.205, 3.204, 4.869], [9.413, 0.484, 1.321], [7.57, 9.132, 0.496], [6.962, 4.391, 3.969], [2.437, 8.477, 2.806], [2.987, 0.505, 4.891], [5.364, 7.762, 5.212], [8.418, 9.809, 4.233], [0.647, 5.08, 10.25], [8.036, 6.962, 3.042], [10.662, 8.401, 2.621], [9.325, 4.956, 4.298], [10.698, 2.662, 4.579], [6.75, 0.986, 1.39], [7.929, 2.3, 8.548], [2.964, 10.317, 8.607], [3.367, 7.12, 7.528], [6.502, 2.629, 6.218], [2.568, 4.802, 1.076], [5.595, 10.621, 4.988], [1.37, 7.07, 1.155], [5.858, 8.84, 2.834], [9.708, 0.316, 9.133], [4.148, 10.561, 2.443], [7.81, 2.964, 0.279], [0.157, 8.821, 6.088], [7.023, 5.666, 6.759], [9.306, 6.456, 0.538], [8.315, 4.96, 9.047], [8.096, 4.635, 1.85], [5.632, 5.553, 9.005], [10.293, 2.905, 9.736], [8.381, 7.8, 5.937], [4.666, 4.621, 6.727], [10.525, 3.097, 1.534], [5.141, 3.92, 1.278], [0.146, 0.196, 4.579], [0.598, 0.628, 7.299], [0.737, 3.175, 6.811], [0.986, 6.876, 4.619], [3.142, 6.435, 10.011], [7.639, 9.804, 7.323], [1.46, 4.548, 3.535], [5.17, 2.432, 3.476], [4.979, 0.817, 7.38], [4.371, 0.717, 10.724], [2.207, 5.195, 6.228], [1.15, 10.472, 2.201], [10.7, 9.05, 0.224], [2.918, 3.328, 9.634], [10.69, 6.063, 6.898], [6.792, 0.145, 9.463], [5.438, 8.27, 8.058], [8.362, 2.128, 3.337], [5.349, 2.966, 9.111], [3.158, 2.462, 7.049]], "Si": [[1.197, 8.849, 1.42], [3.249, 3.977, 6.35], [1.858, 5.951, 0.101], [8.121, 5.347, 3.286]], "Zr": [[0.836, 10.152, 9.257], [8.815, 6.4, 7.45], [3.616, 3.74, 2.857], [9.982, 2.237, 7.87], [9.237, 9.909, 6.018], [7.185, 8.279, 4.348], [8.299, 1.091, 10.544], [4.443, 4.526, 10.213], [9.225, 4.514, 0.058], [10.244, 1.49, 2.756], [4.23, 9.399, 4.195]]}}, "structure_relaxed_by_dft": {"cubic_cell_side_angstrom": 10.73, "positions_angstrom": {"Hf": [[6.765, 2.902, 2.121], [5.2, 6.62, 6.877], [1.356, 1.54, 5.676], [1.015, 9.114, 4.212], [3.553, 8.42, 9.123], [5.702, 10.041, 1.165], [4.669, 1.572, 5.355], [3.776, 1.477, 8.906], [6.955, 8.868, 9.162], [0.376, 4.65, 5.254], [6.746, 4.03, 7.997], [6.933, 0.883, 7.481], [1.567, 7.31, 6.664], [2.782, 0.48, 1.185], [2.109, 6.34, 3.02], [9.124, 8.179, 1.259], [1.263, 3.093, 0.159], [8.225, 3.076, 5.115]], "O": [[1.35, 8.299, 8.501], [3.898, 5.664, 3.325], [5.122, 8.76, 10.418], [8.971, 3.887, 6.777], [2.35, 9.314, 0.228], [8.524, 7.733, 8.811], [2.394, 2.333, 1.827], [8.716, 1.237, 6.254], [2.678, 8.607, 5.359], [1.636, 1.147, 10.217], [3.169, 3.162, 4.876], [9.391, 0.47, 1.313], [7.564, 9.145, 0.475], [6.944, 4.382, 3.966], [2.459, 8.456, 2.805], [2.972, 0.479, 4.884], [5.359, 7.757, 5.214], [8.422, 9.815, 4.228], [0.636, 5.063, 10.22], [8.03, 6.969, 3.037], [10.651, 8.37, 2.619], [9.294, 4.968, 4.324], [10.636, 2.677, 4.572], [6.739, 0.994, 1.383], [7.909, 2.29, 8.54], [2.959, 10.295, 8.589], [3.362, 7.093, 7.521], [6.488, 2.607, 6.194], [2.547, 4.806, 1.076], [5.601, 10.588, 4.976], [1.372, 7.072, 1.135], [5.864, 8.82, 2.82], [9.666, 0.305, 9.094], [4.145, 10.536, 2.441], [7.776, 2.974, 0.276], [0.182, 8.81, 6.07], [7.007, 5.661, 6.724], [9.3, 6.463, 0.538], [8.278, 4.963, 9.037], [8.098, 4.63, 1.861], [5.616, 5.555, 8.959], [10.258, 2.887, 9.734], [8.392, 7.795, 5.919], [4.666, 4.578, 6.722], [10.506, 3.083, 1.552], [5.119, 3.895, 1.279], [0.147, 0.208, 4.578], [0.607, 0.634, 7.288], [0.716, 3.194, 6.777], [0.987, 6.848, 4.595], [3.137, 6.425, 9.982], [7.62, 9.774, 7.302], [1.486, 4.528, 3.513], [5.159, 2.427, 3.484], [4.962, 0.816, 7.36], [4.369, 0.706, 10.704], [2.219, 5.188, 6.207], [1.151, 10.443, 2.206], [10.669, 9.045, 0.219], [2.913, 3.314, 9.626], [10.675, 6.045, 6.864], [6.76, 0.15, 9.436], [5.432, 8.248, 8.038], [8.328, 2.111, 3.328], [5.343, 2.962, 9.088], [3.122, 2.441, 7.058]], "Si": [[1.186, 8.836, 1.403], [3.237, 3.952, 6.354], [1.846, 5.945, 0.083], [8.101, 5.353, 3.292]], "Zr": [[0.828, 10.134, 9.229], [8.802, 6.375, 7.424], [3.605, 3.732, 2.865], [9.952, 2.243, 7.862], [9.236, 9.898, 6.018], [7.167, 8.291, 4.35], [8.27, 1.098, 10.519], [4.446, 4.518, 10.182], [9.191, 4.521, 0.055], [10.206, 1.468, 2.764], [4.218, 9.358, 4.178]]}}, "run_times": ["melt and quench on the learned potential PET-MAD-S 1.6 (with VASP's single points, to correct its pressure), 6 runs (99 to 102 atoms): 4,704 to 10,999 s each on 4 vCPUs (AMD EPYC, Intel Xeon).", "r²SCAN+rVV10 relaxation in VASP, 6 runs (99 to 102 atoms): 292 to 519 s each on 16 vCPUs (AMD EPYC, Intel Xeon).", "r²SCAN response to a field in VASP, 4 runs (99 to 102 atoms): 1,040 to 1,951 s each on 16 vCPUs (AMD EPYC, Intel Xeon).", "r²SCAN+rVV10 force constants in VASP, 4 runs (99 to 102 atoms): 507 to 998 s each on 16 vCPUs (AMD EPYC, Intel Xeon).", "r²SCAN+rVV10 elastic constants in VASP, 6 runs (99 to 102 atoms): 898 to 3,367 s each on 16 vCPUs (AMD EPYC, Intel Xeon).", "HSE06 levels in VASP, 4 runs (99 to 102 atoms): 183 to 456 s each on 16 vCPUs (AMD EPYC, Intel Xeon).", "r²SCAN optical spectrum in VASP, 4 runs (99 to 102 atoms): 584 to 1,061 s each on 16 vCPUs (AMD EPYC, Intel Xeon)."]}